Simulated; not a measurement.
{"formula": "Ba2Sn8Sb", "space_group": "P-1", "property": "Mössbauer parameters", "of": {"nucleus": "121Sb"}, "method": {"name": "r²SCAN", "program": "dft", "known_error": "In our tests its isomer shifts missed 16 measured ones by 0.5 mm/s on average, and its quadrupole couplings missed 83 measured ones of various elements, three of them Sb's, by 10% in the median."}, "notes": ["The parameters are for atoms at rest. Velocities are for the γ ray of 37.13 keV. The coupling is eQVzz, for the ground level's tabulated quadrupole moment Q of −543 mb (Stone, IAEA, INDC(NDS)-0833, 2021).", "The isomer shift is against InSb, from the density at the nucleus by a straight line that is fitted to the measured shifts of 16 sites. In our tests that line put InSb itself at +0.47 mm/s, and not at zero. How well it ranks similar crystals hasn't been tested.", "Spin–orbit coupling is left out, which can move the gradients at and beside Sn and Sb. In our tests it moved some heavy elements' by next to nothing, and Bi's in Bi₂Se₃ by over half.", "The remaining notes are on the crystal's structure and ground state.", "r²SCAN puts grey tin, the reference for Sn, about 0.1 eV per atom too far below white tin, the metal (against the real difference in Mehl et al., arXiv:2010.07168). So a metal's formation energy can be about 0.1 eV too high for each Sn atom, as our fit to measured intermetallics also finds, with a wide scatter. That changes its energy above the hull only where elemental Sn is a competing phase."], "structure": {"cell": {"a": 6.699, "b": 6.782, "c": 9.092, "alpha": 70.36, "beta": 76.94, "gamma": 61.7}, "sites": [["Ba", "2i", 0.2473, 0.5699, 0.3457], ["Sn", "2i", 0.0133, 0.738, 0.7642], ["Sn", "2i", 0.2815, 0.9751, 0.5058], ["Sn", "2i", 0.3251, 0.2104, 0.7626], ["Sn", "2i", 0.4493, 0.292, 0.0292], ["Sb", "1a", 0, 0, 0]], "relaxed_in": "r²SCAN", "starting_structure": "a calculated one from the Alexandria database"}, "values": {"sites": {"Sb": {"isomer_shift_mm_per_s": -2.24, "quadrupole_coupling_mm_per_s": 11.88, "Vzz_1e21_V_per_m2": -27.1, "asymmetry": 0.29, "Vzz_axis": "at 81° to its shortest bond (to Sn)"}}}, "ground_state": {"method": "r²SCAN", "program": "dft", "energy_above_hull_meV_per_atom": 123, "magnetic_order": "none"}, "notes_on_the_results": {"notes": ["By Löwdin's projections, Sb's valence shell holds 1.70 s and 3.24 p electrons, of which the p orbital along the axis of Vzz holds 1.25 electrons, and the two across it 1.00 each on average. These counts move charge from anions to cations, so they compare only between sites with like neighbours, and to about 0.03 electron. In our tests such counts followed large changes of a gradient, but not always those of about 10%. In a few test crystals an s electron was worth about −19 mm/s of shift, and a p electron +1."]}, "run_times": {"this_property": ["r²SCAN single point with electric field gradients, 2 runs (11 atoms): 19 s (280 k-points) and 31 s (630 k-points) on 16 vCPUs (AMD EPYC).", "r²SCAN single point (11 atoms, 280 k-points): 34 s on 16 vCPUs (AMD EPYC).", "Together these used 22 vCPU-minutes."]}}